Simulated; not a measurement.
{"formula": "Bi2TeS5", "space_group": "Cmcm", "property": "band gap", "method": {"name": "HSE06, without phonons or spin–orbit coupling, but for the values that name the coupling", "program": "dft"}, "notes": ["HSE06's band edges were sought on its k-mesh, at points where the ground state's bands lie at or near their edges, and where its own levels pointed to a narrower gap. So a place that symmetry doesn't fix is usually taken from those bands, and is only rough.", "The change that spin–orbit coupling makes to the gap is from HSE06 made self-consistent with it.", "In our tests on 16 gaps under 4 eV, HSE06 with the coupling was 0.2 eV narrower than measured on average, and it can be 1 eV narrower in an ionic crystal.", "Coordinates of k are in the reciprocal axes of the conventional cell.", "The remaining notes are on the crystal's structure and ground state.", "The ground state's two gaps alone don't show whether spin–orbit coupling has inverted the bands."], "caution": "Some of these results are doubtful; see the notes after them.", "values": {"band_gap_eV": 0.67, "gap_type": "indirect", "valence_top_at": "near k = (0.57, 0, 0)", "conduction_bottom_at": "zone-boundary point k = (0.5, 0.5, 0)", "least_direct_gap_eV": 0.77, "least_direct_gap_at": "near k = (0.52, 0.3, 0)", "band_gap_with_spin_orbit_eV": 0.61, "least_direct_gap_with_spin_orbit_eV": 0.71}, "structure": {"cell": {"a": 5.502, "b": 13.951, "c": 12.69}, "sites": [["Bi", "8f", 0, 0.1678, 0.0675], ["Te", "4c", 0, 0.8341, 0.25], ["S", "4c", 0, 0.2904, 0.25], ["S", "8f", 0, 0.0522, 0.6133], ["S", "8f", 0, 0.3144, 0.5579]], "relaxed_in": "r²SCAN+rVV10", "starting_structure": "a calculated one from the Alexandria database"}, "ground_state": {"method": "r²SCAN+rVV10", "program": "dft", "energy_above_hull_meV_per_atom": 122, "band_gap_eV": 0.42, "band_gap_with_spin_orbit_eV": 0.37, "magnetic_order": "none"}, "notes_on_the_results": {"notes": ["At their nearest, the two edges' k-points lie 0.24 Å⁻¹ apart.", "In so narrow a gap the coupling may have inverted the bands, which this calculation doesn't check."], "on_the_method": {"known_error": "In our tests on 27 semiconductors to which it gave under 1 eV, HSE06 missed the measured gap by 0.2 eV on average."}}, "run_times": {"this_property": ["HSE06 single point with band energies, 2 runs (16 atoms): 21 s (40 k-points, bands at 5 k-points) and 25 s (24 k-points, bands at 4 k-points) on 32 vCPUs (AMD EPYC).", "HSE06 single point with band energies (16 atoms, 12 k-points, bands at 4 k-points): 15 s on 16 vCPUs (AMD EPYC).", "HSE06+SOC single point with band energies (16 atoms, 24 k-points, bands at 3 k-points): 3.9 min on 16 vCPUs (AMD EPYC).", "Together these used 90 vCPU-minutes."]}}